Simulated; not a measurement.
{"formula": "Rb3Sb2Br9", "space_group": "P-3m1", "property": "the gap's shift by zero-point motion and by warming, and its slope", "method": {"name": "the gap with temperature, starting from the crystal as relaxed in r²SCAN+rVV10", "program": "VASP 6.6.1; our DFT code; the learned potential PET-OMAD; the learned potential PET-MAD", "settings": {"functional": "r2SCAN"}, "run_in": "r²SCAN", "in_general": "Second-order perturbation theory (Allen, Heine and Cardona, non-adiabatic) shifts the ground state's band edges by PBEsol's or r²SCAN's harmonic phonons, corrected for long polar waves. Thermal expansion comes from a learned potential, which relaxes the crystal itself, and its effect from the ground state's method. Anharmonicity, spin–orbit coupling and excitons are omitted. PBE's zero-point shifts mostly lie within 25% of measured ones (Miglio and others, 2020), and slopes are usually too gentle. A run that names no functional takes r²SCAN where the tool allows that for the crystal, and otherwise PBEsol. In our tests on 15 crystals, r²SCAN's zero-point shifts were 40% over measured ones at the median. PBEsol's shifts are ABINIT's or Quantum ESPRESSO 7.5's, with our own pseudopotentials. r²SCAN's are VASP's, from displaced supercells. Our scripts join the sums and work out α, the expansion, supercells' force constants and, outside ABINIT, the longest waves."}, "values": {"zero-point_shift_of_the_gap_with_r²SCAN's_phonons_in_meV": null, "shift_of_the_gap_at_300_K_from_the_static_crystal's_with_r²SCAN's_phonons_in_meV": null, "change_of_the_gap_with_temperature_near_300_K_with_r²SCAN's_phonons_in_meV/K": null, "change_of_the_gap_with_temperature_near_300_K_at_a_fixed_lattice_with_r²SCAN's_phonons_in_meV/K": null, "zero-point_shift_of_the_gap_at_a_fixed_lattice_with_r²SCAN's_phonons_in_meV": null, "shift_of_the_gap_at_300_K_at_a_fixed_lattice_with_r²SCAN's_phonons_in_meV": null, "band_gap_at_300_K_with_r²SCAN's_phonons_in_eV": null, "Fröhlich_coupling_α_of_the_more_strongly_coupled_carrier_with_r²SCAN's_phonons": null}, "structure": {"cell": {"a": 7.736, "c": 9.597}, "sites": [["Rb", "1a", 0, 0, 0], ["Rb", "2d", "1/3", "2/3", 0.3329], ["Sb", "2d", "1/3", "2/3", 0.8072], ["Br", "3e", 0.5, 0, 0], ["Br", "6i", 0.1658, 0.8342, 0.6582]], "relaxed_in": "r²SCAN+rVV10", "starting_structure": "a calculated one from the Materials Project"}, "notes_on_the_results": {"notes": ["The gap with temperature, by the non-adiabatic theory of Allen, Heine and Cardona in VASP, with r²SCAN's electrons and harmonic phonons in the ground state's own cell: no result. In r²SCAN it has an imaginary phonon, of 4i meV, away from Γ, so there are no harmonic vibrations to average over. So soft a mode depends on the functional and the meshes, and needn't mean that the crystal distorts. That phonon's wave vector is (0, 0, 0.5), in the reciprocal axes of the printed cell."]}, "run_times": {"this_calculation": ["Our DFT code, r²SCAN single point (14 atoms, 36 k-points): 11 s on 4 vCPUs (Intel Xeon).", "Our DFT code, r²SCAN DFPT permittivity and Born charges with their ground state (14 atoms, 36 k-points, further k-points of its own for the field's response): 12 s on 16 vCPUs (AMD EPYC).", "The learned potential PET-OMAD, relaxation, and quasi-harmonic phonons in supercells (14-atom unit cell): 83 s on 4 vCPUs (AMD EPYC).", "The learned potential PET-MAD, relaxation, and quasi-harmonic phonons in supercells (14-atom unit cell): 90 s on 4 vCPUs (AMD EPYC)."]}}